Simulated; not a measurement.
{"formula": "La2CoPdO6", "space_group": "P2_1/c", "property": "electric field gradients and quadrupole couplings", "method": {"name": "r²SCAN+U (U = 2.3 eV on Co)", "program": "dft", "known_error": "In our tests on 74 crystals, none a known magnet or with a U, 83 quadrupole couplings lay typically 10% from the measured ones, but small ones can be far off, and in four salts with nearly degenerate d orbitals Fe's Mössbauer splittings were mostly 1.6 to 3 times too large."}, "notes": ["The gradients are for atoms at rest. Vzz is the tensor's principal value of largest size. A coupling is the size of eQVzz/h, for the isotope's tabulated quadrupole moment Q (Stone, IAEA, INDC(NDS)-0833, 2021). A site's number counts its element's sites in the structure's order.", "The gradients are those of the magnetic state, whose order, uneven filling of the orbitals or slight distortion can give a site a gradient or an asymmetry that the structure's symmetry forbids. Where it makes a site's atoms differ, the largest is given. An NQR line leaves out the hyperfine field of that order, which would split it.", "The remaining notes are on the crystal's structure and ground state.", "In our tests on oxides, the gap in r²SCAN with a U missed measured ones by 0.5 eV on average, and was about as often too wide as too narrow.", "r²SCAN+U can choose the wrong magnetic order, or give one to a crystal that really has none."], "caution": "Some of these results are doubtful; see the notes after them.", "structure": {"cell": {"a": 5.567, "b": 5.666, "c": 9.663, "beta": 125.21}, "sites": [["La", "4e", 0.24, 0.0439, 0.7501], ["Co", "2a", 0, 0, 0], ["Pd", "2d", 0.5, 0, 0.5], ["O", "4e", 0.1654, 0.2054, 0.4561], ["O", "4e", 0.2484, 0.7121, 0.4537], ["O", "4e", 0.336, 0.0214, 0.2518]], "relaxed_in": "r²SCAN+U (U = 2.3 eV on Co)", "starting_structure": "a calculated one from the Alexandria database"}, "values": {"sites": {"La": {"Vzz_1e21_V_per_m2": -11.4, "asymmetry": 0.42, "isotope": "139La", "quadrupole_coupling_size_MHz": 57.0, "highest_NQR_line_MHz": 12.0}, "Co": {"Vzz_1e21_V_per_m2": 8.7, "asymmetry": 0.26, "Vzz_axis": "at 52° to its shortest bond (to O)", "isotope": "59Co", "quadrupole_coupling_size_MHz": 88.3, "highest_NQR_line_MHz": 18.8}, "Pd": {"Vzz_1e21_V_per_m2": null}, "O1": {"Vzz_1e21_V_per_m2": 11.8, "asymmetry": 0.09, "isotope": "17O", "quadrupole_coupling_size_MHz": 7.3, "highest_NQR_line_MHz": 2.19}, "O2": {"Vzz_1e21_V_per_m2": 11.8, "asymmetry": 0.13, "isotope": "17O", "quadrupole_coupling_size_MHz": 7.32, "highest_NQR_line_MHz": 2.19}, "O3": {"Vzz_1e21_V_per_m2": 11.7, "asymmetry": 0.01, "isotope": "17O", "quadrupole_coupling_size_MHz": 7.21, "highest_NQR_line_MHz": 2.16}}}, "ground_state": {"method": "r²SCAN+U", "program": "dft", "energy_above_hull_meV_per_atom": 0, "magnetic_order": "antiferromagnetic"}, "notes_on_the_results": {"notes": ["In 10²¹ V/m², Vzz comes out as +0.46 (asymmetry 0.96) at Pd. That isn't given as a value, since it's what is left of large parts that cancel, on which our codes have disagreed.", "By Löwdin's projections, Co's d orbitals hold 7.20 electrons, and dxy + dx²−y² − (dxz + dyz)/2 − dz² is +0.34, with z along the axis of Vzz. These counts move charge from anions to cations, so they compare only between sites with like neighbours, and to about 0.03 electron. A positive imbalance makes Vzz more positive, but uneven p orbitals, which aren't counted, often outweigh it.", "Where the asymmetry is near 1, Vzz's sign and axis say little.", "The remaining notes are on the crystal's structure and ground state.", "The electrons with a U may settle in several states, and this is the lowest that a search found in this cell."]}, "run_times": {"this_property": ["r²SCAN+U single point with electric field gradients (40 atoms, 80 k-points, spin-polarised): 66 s on 16 vCPUs (AMD EPYC).", "r²SCAN+U single point (40 atoms, 80 k-points, spin-polarised): 93 s on 16 vCPUs (AMD EPYC).", "Together these used 42 vCPU-minutes."]}}